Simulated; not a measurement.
{"formula": "ZrTi2V", "space_group": "P4/mmm", "property": "Bader charges", "method": {"name": "r²SCAN, with Bader's analysis of the density", "program": "our DFT code", "known_error": "In our tests on over 100 crystals, our DFT code's and VASP's mean charges of an element differed by 0.01 e in the median, and by about 0.3 e at most, in perchlorates, where our DFT code's match a calculation with all the electrons."}, "notes": ["A Bader charge is not an oxidation state: in a salt it's usually smaller, and in an alloy it also counts how the atoms share the space.", "Our own script averages the atoms' charges, and gives any maximum of the density on a bond between two like atoms of a non-metal or metalloid to those atoms.", "Electrons between the atoms, as in an electride, count as an atom's unless the density has a maximum there.", "The remaining notes are on the crystal's structure and ground state.", "A non-collinear magnetic order, of which none was calculated, may be lower.", "r²SCAN can give a metal moments that are too large, or that the real one lacks, and can choose the wrong order."], "structure": {"cell": {"a": 3.185, "c": 7.193}, "sites": [["Zr", "1a", 0, 0, 0], ["Ti", "2h", 0.5, 0.5, 0.2798], ["V", "1b", 0, 0, 0.5]], "relaxed_in": "r²SCAN", "starting_structure": "a calculated one from the Alexandria database"}, "values": {"mean_charges_e": {"Zr": 0.04, "Ti": 0.4, "V": -0.83}, "mean_basin_volumes_Å3": {"Zr": 21.8, "Ti": 15.6, "V": 20.0}}, "ground_state": {"method": "r²SCAN", "program": "our DFT code", "energy_above_hull_meV_per_atom": 32, "magnetic_order": "antiferromagnetic"}, "run_times": {"this_property": ["Our DFT code, r²SCAN single point with Bader charges (8 atoms, 2,048 k-points, spin-polarised): 40 s on 16 vCPUs (AMD EPYC)."]}}